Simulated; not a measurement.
{"formula": "TaPt2", "space_group": "Cmcm", "property": "electron–phonon coupling and superconductivity", "method": {"name": "Harmonic phonons and their coupling to the electrons by linear response in PBEsol, with spin–orbit coupling, and then the isotropic Eliashberg equations, with an assumed μ* of 0.13, the conventional value (arXiv:cond-mat/9604124), which we take at the phonons' root mean square energy", "program": "dft", "known_error": "In our tests on 11 heavy superconductors it gave 0.4 to 3.4 times the measured transition temperatures, and typically 0.8 times."}, "notes": ["The mesh of phonons stands for a supercell 16 Å wide. The electrons' smearing of 0.4 eV, with which the phonons were calculated, can hide a weak charge-density wave. For the sums over the Fermi surface, the phonons and their coupling were interpolated onto a much denser mesh.", "A transition temperature of zero means that none was found down to 0.1 K.", "Our own script gets the gap at 0 K, which is Δ and not 2Δ, from the isotropic transition by Mitrović's fit, the coherence length from that gap, and the penetration depth from λ and the plasma energy, as means over directions for a crystal without defects.", "It's in PBEsol since we don't run r²SCAN's linear response with spin–orbit coupling."], "caution": "Some of these results are doubtful; see the notes after them.", "structure": {"cell": {"a": 8.433, "b": 4.809, "c": 4.769}, "sites": [["Ta", "4c", 0, 0.2323, 0.25], ["Pt", "8g", 0.162, 0.7211, 0.25]], "relaxed_in": "r²SCAN", "starting_structure": "a measured one from the Crystallography Open Database"}, "values": {"electron_phonon_coupling_lambda": 0.38, "lambda_by_the_element_that_moves": {"Ta": 0.1, "Pt": 0.28}, "three_lowest_branches_share_of_lambda_percent": 40, "most_strongly_coupled_share_of_the_zone_that_gives_half_of_lambda_percent": 39, "superconducting_temperature_K": 0.1, "superconducting_temperature_at_other_mu_star_K": {"0.10": 0.28, "0.16": 0}, "superconducting_temperature_anisotropic_K": 0.11, "superconducting_temperature_by_mcmillans_formula_K": 0.13, "superconducting_temperature_by_allen_and_dynes_formula_K": 0.13, "superconducting_gap_meV": 0.015, "london_penetration_depth_nm": 59, "coherence_length_nm": 4900, "sommerfeld_coefficient_with_phonon_enhancement_mJ_per_K2_per_mol_of_formula_units": 3.6, "states_of_both_spins_at_fermi_level_per_eV_per_atom": 0.37, "plasma_energy_eV": 3.9, "root_mean_square_fermi_speed_1e6_m_per_s": 0.5, "coupling_weighted_logarithmic_mean_phonon_energy_meV": 9.5, "coupling_weighted_root_mean_square_phonon_energy_meV": 12, "lambda_times_mean_square_phonon_energy_meV2": 56, "phonon_energy_below_which_half_of_lambda_lies_meV": 11, "highest_phonon_energy_meV": 24}, "ground_state": {"method": "r²SCAN", "program": "dft", "energy_above_hull_meV_per_atom": 0, "magnetic_order": "none"}, "notes_on_the_results": {"notes": ["The values aren't for the structure given, but for the one to which it relaxes again in PBEsol without spin–orbit coupling, where its volume is 1.6% smaller.", "The anisotropic transition temperature is from equations that let the gap vary over the Fermi surface, and follow the density of states away from the Fermi level. At a quarter of that temperature, the middle 90% of the states at the Fermi level have gaps of 0.012 to 0.021 meV, a spread of 55% of their mean. With a transition under 1 K, that spread is unsure, and isn't among the values.", "With an eighth of the points on the mesh for the Fermi surface, λ comes out 3% higher, and the transition within 0.1 K. The full mesh's density of states is within 3% of the converged one. There were 2 runs, in which the phonons' mesh, the k-points and the Fermi surface's mesh stood for supercells of the following widths. At 14, 28 and 85 Å, the softest phonons depended much on their interpolation, and λ was 0.38. The run at 16, 33 and 99 Å gave this result. At q = (0, 0, 0.5), q = (0.5, 0.5, 0) and q = (1, 0, 0.5) in the reciprocal axes of the cell that is given, where a distortion would double the primitive cell, the phonons are merely interpolated, so an instability there could be missed."]}, "run_times": {"this_property": ["PBEsol single point, 2 runs (6 atoms): 3 s (96 k-points) and 11 s (972 k-points) on 4 vCPUs (Intel Xeon).", "PBEsol relaxation (6 atoms, 448 k-points, 6 steps): 11 s on 4 vCPUs (Intel Xeon).", "PBEsol+SOC DFPT electron–phonon coupling with its ground state, Boltzmann resistivity and Eliashberg equations, 2 runs (6 atoms): 30 min (6×6×6 k-mesh, 3×3×3 q-mesh, 18×18×18 fine k- and q-mesh) and 68 min (288 k-points, 36-point q-mesh, 7,776-point fine k- and q-mesh) on 60 vCPUs (Intel Xeon).", "Together these used 98 vCPU-hours."]}}